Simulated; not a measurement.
{"formula": "NiF2", "space_group": "P4_2/mnm", "property": "the elastic constants, and the bulk, shear and Young's moduli, in a hybrid", "method": {"name": "small strains in a hybrid, starting from the crystal as relaxed in PBE0", "program": "dft", "run_in": "PBE0", "as_run": ["The DFT code strained the relaxed crystal in PBE0. Its stresses aren't corrected for its coarse k-mesh, since r²SCAN may not hold this insulator's state."], "in_general": "The crystal is strained slightly along each independent direction, in the hybrid that relaxed it and its own magnetic order. Each cell's atoms are relaxed on a coarse k-mesh, and r²SCAN's change of stress on a fine one corrects for that, except in a magnetic or correlated insulator, or where a strain nearly closes r²SCAN's gap. The moduli are Hill's means at 0 K. The DFT code relaxes the crystal and each strained cell's atoms, and gives the stresses. Our own scripts combine them and fit the constants."}, "notes": ["The DFT code strained the relaxed crystal in PBE0. Its stresses aren't corrected for its coarse k-mesh, since r²SCAN may not hold this insulator's state."], "structure": {"cell": {"a": 4.675, "c": 3.081}, "sites": [["Ni", "2a", 0, 0, 0], ["F", "4f", 0.3035, 0.3035, 0]], "relaxed_in": "PBE0", "starting_structure": "a measured one from the Crystallography Open Database"}, "values": {"bulk_modulus_in_GPa": 119, "shear_modulus_in_GPa": 47, "Young's_modulus_in_GPa": 124}, "notes_on_the_results": {"notes": ["Elastic constants in GPa (atoms relaxed under strains of about 1%, x along a and y in the plane of a and b): C₁₁ = 145, C₁₂ = 106, C₁₃ = 89.5, C₃₃ = 220, C₄₄ = 45.6, C₆₆ = 98.4.", "A polycrystal, by Hill's mean: bulk modulus 119 GPa, shear modulus 46.6 GPa, Young's modulus 124 GPa, Poisson's ratio 0.33."]}, "run_times": {"this_calculation": ["PBE0 relaxation in a fixed cell for the elastic constants, 5 runs (6 atoms, 54 k-points, spin-polarised): from 55 s (3 steps) to 1.9 min (5 steps) on 16 vCPUs (Intel Xeon), summing to 6.8 min."]}}